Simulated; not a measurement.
{"layers_of": "TaCp", "formula": "TaC5H5", "series": "Only the coverage changes.", "abbreviations": {"Cp": "cyclopentadienyl, C5H5"}, "face": "TaSi₂(10-12)", "about": "Part of a network of reactions for the thermal atomic layer deposition of TaSi2 on itself. The slab was cut from the crystal at rev-vdW-DF2's lattice (a = 4.800, c = 6.586 Å), and is 7.6 Å thick, with its lowest 52% of atoms held and Si outermost. In rev-vdW-DF2 it had the lowest surface energy of 24 endings of 6 low-index faces that aren't polar, each in its smallest cell, at chemical potentials midway between those of the film's equilibria with its two neighbouring solids. In rev-vdW-DF2's tests of this slab with Cl, CO and an adatom, a finer k-mesh than the energies' moved an energy of adsorption by up to 0.009 eV (0.6%), a wider cell (where the site was the same) by 0.01 eV (0.7%), and more held layers by 0.06 eV (3.8%), where the percentages are of those energies' mean size.", "method": "Plane-wave PAW DFT in our DFT code. rev-vdW-DF2 made the structures and vibrations, from starts that learned potentials proposed, and r²SCAN+rVV10, optB88-vdW and RPBE are single points on those structures. optB88-vdW is close kin to rev-vdW-DF2, so their agreement shows little. RPBE has no dispersion, so it binds large fragments too weakly, to the slab and to each other. A star marks what is adsorbed. Energies are electronic, with no zero-point energy unless they say so. PET-MAD ran with D3 dispersion. The slab is Ta36Si80, with its lowest 60 atoms held, in a cell of 2.04 nm² by 27.5 Å, with a dipole correction. Its k-mesh is 2×2 shifted for structures and 2×2 shifted for energies, which are extrapolated from a Gaussian smearing of 0.2 eV. Each energy had a search for lower electronic states. rev-vdW-DF2's also tested for a magnet, and the other methods have spin only where it found one. Each layer is the lowest that was found with every copy whole and touching the slab, and with no atom of the slab over about 1.8 Å from its site. It has to repeat with the cell, so an order that doesn't fit is missed. Copies may not come within bonding distance, of about 1.25 single bonds, except by metal, Si or B atoms, or as bare P. Nothing here tests a layer against breaking up, or against a compound of the film. The cell holds only a few copies, and some counts can't pack evenly in it. So where the binding jumps, and by how much, depends on the cell as well as on the ligand. ", "known_errors": ["Against 9 binding energies of H, O and small molecules on Ru, Rh and Ir, derived from measurements, the mean absolute error was 0.33 eV (29% of the mean size) in rev-vdW-DF2, 0.49 (43%) in r²SCAN+rVV10, 0.33 (29%) in optB88-vdW and 0.29 (25%) in RPBE. In rev-vdW-DF2, all of them were too strong. RPBE's error is mostly that of NH₃ and two alkanes, which it binds too weakly or not at all. In rev-vdW-DF2, 7 differences between them of over 0.2 eV (0.61 on average) were 25% off, and 100% had the right sign. So rev-vdW-DF2 missed our pass mark (0.2 eV and 25%, with differences under 50% off and 85% right in sign). Trends between faces are barely tested. No measured case had a halogen, a precursor or a large ligand, or was on Mo or a compound.", "Against the 7 densest layers seen in vacuum on Ru and Rh, the mean absolute error was 0.10 of a layer (17% of the mean size) in rev-vdW-DF2, 0.14 (23%) in r²SCAN+rVV10, 0.10 (17%) in optB88-vdW and 0.08 (14%) in RPBE. Ours end where one more molecule binds by under 30 kT, partly at assumed temperatures, and Cl's and Br's were 56% and 31% too dense in rev-vdW-DF2, though slow sticking may limit the measured ones. Against 2 measured falls of binding with coverage on Ru, the mean absolute error was 0.18 eV (41% of the mean size) in rev-vdW-DF2, 0.15 (34%) in r²SCAN+rVV10, 0.18 (40%) in optB88-vdW and 0.07 (16%) in RPBE. So rev-vdW-DF2 met our pass mark (20% in the layers, and 0.2 eV and 50% in the falls). No measured case was of a large ligand, or on Mo or a compound.", "For 42 random fragments and faces, a search twice as long from another seed differed by 0.010 eV a copy on average over 216 counts (4% of their mean change with coverage), and 0.24 at worst, where no atom of the slab had moved by over 0.8 Å. Where one had, it was 0.037 eV a copy on average over 69 counts (11% of their mean change with coverage), and 0.23 at worst.", "In 54 random cases with no spin in the narrower cells, VASP's r²SCAN+rVV10 gave the changes in a copy's mean energy with coverage within 0.011 eV of this program's on average (2.4% of their mean size), and 0.05 eV at worst."], "search": "At each count the learned potential PET-MAD began 80 to 96 relaxations, of ordered and random arrangements and of changes to the lowest. Another learned potential also ranked the lowest, with short anneals. DFT relaxed up to 4 of each count, and a lower one may exist.", "reaction": "Ta(solid) + 5 CH4(g) → Ta(Cp)* + 7.5 H2(g)", "how_to_read": "A further copy's energy is the mean for those added since the row before. Structures have z from the clean slab's highest atom, and leave out H. Distances between copies leave out H.", "clean_face_in_rev-vdW-DF2": {"sides_Å": [[14.3, 0.0], [-1.42, 14.23]], "repeats_of_its_smallest_cell": 4, "work_function_eV": 4.95, "highest_atoms_Å": "Si 9.14 9.57 -2.36; Si 5.92 6.01 -2.36; Si 2.70 2.46 -2.36; Si 12.36 13.13 -2.36; Si 12.09 8.48 -1.91; Si 8.87 4.92 -1.91; Si 5.65 1.36 -1.91; Si 1.01 12.04 -1.91; Si 13.63 5.48 -1.41; Si 10.40 1.93 -1.41; Si 5.76 12.60 -1.41; Si 2.54 9.04 -1.41; Ta 0.28 1.41 -1.59; Ta 9.94 12.09 -1.59; Ta 6.72 8.53 -1.59; Ta 3.50 4.97 -1.59; Ta 9.76 7.35 -1.23; Ta 6.54 3.79 -1.23; Ta 3.32 0.23 -1.23; Ta 12.98 10.90 -1.23; Ta 11.13 4.47 -0.78; Ta 7.91 0.92 -0.78; Ta 3.27 11.59 -0.78; Ta 0.05 8.03 -0.78; Si 1.13 3.82 -0.67; Si 12.21 0.26 -0.67; Si 7.57 10.94 -0.67; Si 4.35 7.38 -0.67; Si 10.60 9.78 -0.38; Si 7.37 6.22 -0.38; Si 4.16 2.67 -0.38; Si -0.49 13.34 -0.38; Si 12.76 2.64 -0.04; Si 8.11 13.32 -0.04; Si 4.89 9.76 -0.04; Si 1.67 6.20 -0.04; Si 12.09 6.87 0.00; Si 8.87 3.32 0.00; Si 4.22 13.99 0.00; Si 1.00 10.43 0.00"}, "layers": [{"copies": 1, "per_nm²": 0.5, "each_further_copy_eV": {"rev-vdW-DF2": 3.57, "r²SCAN+rVV10": 4.02, "optB88-vdW": 3.64, "RPBE": 4.7, "range": "1.13 eV, 28% of their mean size (0.45 eV without RPBE)", "signs": "agree"}, "in_rev-vdW-DF2": {"copies_by_their_bonds": {"Ta to 5 Si and 2 Ta": 1}, "bonds_to_the_slab_Å": {"Ta–Si": "2.56 to 2.77", "Ta–Ta": "3.18 to 3.30"}, "mean_bader_charge_e": 0.74, "work_function_eV": 4.45, "largest_move_of_a_slab_atom_Å": 0.37, "structure_Å": "Ta -0.48 5.36 0.94; C -0.30 3.92 2.85; C -1.48 4.71 3.04; C -1.08 6.06 3.18; C 0.33 6.13 3.07; C 0.83 4.80 2.87"}}, {"copies": 2, "per_nm²": 1.0, "each_further_copy_eV": {"rev-vdW-DF2": 3.59, "r²SCAN+rVV10": 4.04, "optB88-vdW": 3.65, "RPBE": 4.73, "range": "1.14 eV, 28% of their mean size (0.45 eV without RPBE)", "signs": "agree"}, "mean_of_all_copies_eV": {"rev-vdW-DF2": 3.58, "r²SCAN+rVV10": 4.03, "optB88-vdW": 3.64, "RPBE": 4.72}, "in_rev-vdW-DF2": {"copies_by_their_bonds": {"Ta to 5 Si and 2 Ta": 2}, "bonds_to_the_slab_Å": {"Ta–Si": "2.56 to 2.77", "Ta–Ta": "3.13 to 3.35"}, "to_the_nearest_other_copy_Å": "7.32", "mean_bader_charge_e": 0.71, "work_function_eV": 4.08, "largest_move_of_a_slab_atom_Å": 0.42, "structure_Å": "Ta -0.47 5.36 0.95; C 0.75 4.54 2.86; C -0.54 3.93 2.88; C -1.51 4.96 3.06; C -0.82 6.20 3.17; C 0.58 5.94 3.05; Ta 5.99 12.52 0.95; C 5.25 13.12 3.18; C 6.64 13.42 3.07; C 7.34 12.18 2.88; C 6.38 11.13 2.86; C 5.09 11.71 3.05"}}, {"copies": 3, "per_nm²": 1.5, "each_further_copy_eV": {"rev-vdW-DF2": 4.0, "r²SCAN+rVV10": 4.58, "optB88-vdW": 3.93, "RPBE": 5.37, "range": "1.44 eV, 32% of their mean size (0.65 eV without RPBE)", "signs": "agree"}, "mean_of_all_copies_eV": {"rev-vdW-DF2": 3.72, "r²SCAN+rVV10": 4.21, "optB88-vdW": 3.74, "RPBE": 4.94}, "in_rev-vdW-DF2": {"copies_by_their_bonds": {"Ta to 5 Si and 2 Ta": 2, "Ta to 4 Si and 2 Ta": 1}, "bonds_to_the_slab_Å": {"Ta–Si": "2.55 to 3.20", "Ta–Ta": "2.78 to 3.33"}, "to_the_nearest_other_copy_Å": "3.61 to 4.85", "mean_bader_charge_e": 0.64, "work_function_eV": 3.97, "largest_move_of_a_slab_atom_Å": 0.37, "structure_Å": "Ta 1.62 1.63 0.74; C 3.12 1.99 2.65; C 2.62 0.66 2.72; C 1.20 0.74 2.91; C 0.85 2.13 2.95; C 2.03 2.90 2.78; Ta 2.76 8.93 0.95; C 1.96 7.98 3.04; C 1.94 9.39 3.18; C 3.28 9.87 3.08; C 4.14 8.74 2.89; C 3.32 7.58 2.86; Ta 10.54 1.77 0.94; C 9.86 2.50 3.15; C 11.28 2.46 3.12; C 11.68 1.11 2.94; C 10.51 0.31 2.85; C 9.38 1.18 2.97"}}, {"copies": 4, "per_nm²": 2.0, "mean_of_all_copies_eV": {"rev-vdW-DF2": 3.73, "r²SCAN+rVV10": 4.2, "optB88-vdW": 3.74, "RPBE": 5.05}, "in_rev-vdW-DF2": {"copies_by_their_bonds": {"Ta to 5 Si and 2 Ta": 3, "Ta to 3 Si and 3 Ta": 1}, "bonds_to_the_slab_Å": {"Ta–Si": "2.53 to 2.87", "Ta–Ta": "2.85 to 3.49"}, "to_the_nearest_other_copy_Å": "3.28 to 3.70", "mean_bader_charge_e": 0.6, "work_function_eV": 3.87, "largest_move_of_a_slab_atom_Å": 1.3, "structure_Å": "Ta 10.56 1.87 0.95; C 10.95 0.64 2.98; C 9.61 1.13 3.04; C 9.65 2.55 3.08; C 11.02 2.95 3.03; C 11.82 1.77 2.98; Ta 5.97 12.27 0.97; C 5.91 12.75 3.32; C 7.22 12.24 3.03; C 7.08 10.88 2.62; C 5.70 10.54 2.68; C 4.97 11.70 3.08; Ta -0.36 5.48 0.96; C 1.08 6.26 2.78; C 0.96 4.84 2.90; C -0.40 4.54 3.18; C -1.14 5.76 3.20; C -0.21 6.83 2.95; Ta 0.57 12.74 0.60; C -0.17 12.33 2.86; C 1.25 12.24 2.89; C 1.78 13.51 2.57; C 0.70 14.41 2.35; C -0.51 13.67 2.54"}}, {"copies": 5, "per_nm²": 2.5, "mean_of_all_copies_eV": {"rev-vdW-DF2": 3.8, "r²SCAN+rVV10": 4.3, "optB88-vdW": 3.79, "RPBE": 5.16}, "in_rev-vdW-DF2": {"copies_by_their_bonds": {"Ta to 5 Si and 2 Ta": 3, "Ta to 4 Si and 2 Ta": 1, "Ta to 3 Si and 3 Ta": 1}, "bonds_to_the_slab_Å": {"Ta–Si": "2.53 to 2.89", "Ta–Ta": "2.81 to 3.47"}, "to_the_nearest_other_copy_Å": "3.23 to 3.65", "mean_bader_charge_e": 0.58, "work_function_eV": 3.82, "largest_move_of_a_slab_atom_Å": 1.28, "structure_Å": "Ta 10.57 1.86 0.95; C 11.80 1.66 3.01; C 10.96 0.52 2.91; C 9.60 0.97 2.97; C 9.61 2.38 3.12; C 10.96 2.81 3.12; Ta -0.45 5.53 0.95; C -0.79 6.95 2.93; C 0.58 6.60 2.91; C 0.68 5.18 3.05; C -0.64 4.66 3.17; C -1.55 5.76 3.08; Ta 4.65 5.22 0.86; C 6.33 5.33 2.65; C 5.71 4.06 2.72; C 4.33 4.27 3.04; C 4.11 5.67 3.17; C 5.34 6.33 2.91; Ta 5.96 12.24 0.97; C 4.95 11.67 3.08; C 5.64 10.50 2.65; C 7.03 10.78 2.60; C 7.22 12.12 3.04; C 5.93 12.68 3.33; Ta 0.59 12.72 0.60; C -0.48 13.64 2.55; C -0.15 12.29 2.86; C 1.27 12.19 2.89; C 1.81 13.47 2.57; C 0.73 14.37 2.35"}}, {"copies": 6, "per_nm²": 2.9, "mean_of_all_copies_eV": {"rev-vdW-DF2": 3.95, "r²SCAN+rVV10": 4.46, "optB88-vdW": 3.93, "RPBE": 5.44}, "in_rev-vdW-DF2": {"copies_by_their_bonds": {"Ta to 5 Si and 2 Ta": 3, "Ta to 3 Si and 4 Ta": 1, "Ta to 3 Si and 3 Ta": 1, "Ta to 4 Si and 3 Ta": 1}, "bonds_to_the_slab_Å": {"Ta–Si": "2.43 to 2.95", "Ta–Ta": "2.83 to 3.65"}, "to_the_nearest_other_copy_Å": "3.25 to 3.73", "mean_bader_charge_e": 0.56, "work_function_eV": 3.81, "largest_move_of_a_slab_atom_Å": 1.53, "structure_Å": "Ta 6.13 12.55 0.95; C 6.27 11.49 3.12; C 7.59 11.88 2.78; C 7.62 13.31 2.74; C 6.32 13.80 3.02; C 5.47 12.67 3.27; Ta -0.66 5.19 1.00; C -0.41 5.57 3.37; C -1.48 4.63 3.20; C -0.92 3.43 2.68; C 0.48 3.63 2.49; C 0.79 4.94 2.94; Ta 0.39 12.96 0.57; C 1.06 14.72 2.08; C -0.34 14.52 2.26; C -0.54 13.23 2.82; C 0.73 12.61 2.97; C 1.72 13.53 2.51; Ta 12.00 8.51 0.85; C 11.30 10.23 2.46; C 10.72 9.01 2.91; C 11.77 8.12 3.25; C 13.01 8.79 3.01; C 12.71 10.09 2.53; Ta 8.70 5.18 1.03; C 7.91 6.36 2.97; C 6.87 5.45 2.60; C 7.36 4.13 2.75; C 8.70 4.21 3.24; C 9.04 5.58 3.38; Ta 2.82 8.81 0.96; C 3.50 9.75 3.07; C 4.34 8.62 2.80; C 3.53 7.46 2.82; C 2.19 7.87 3.09; C 2.18 9.27 3.26"}}, {"copies": 7, "per_nm²": 3.4, "mean_of_all_copies_eV": {"rev-vdW-DF2": 4.15, "r²SCAN+rVV10": 4.67, "optB88-vdW": 4.12, "RPBE": 5.71}, "in_rev-vdW-DF2": {"copies_by_their_bonds": {"Ta to 5 Si and 2 Ta": 3, "Ta to 3 Si and 3 Ta": 1, "Ta to 3 Si and 2 Ta": 1, "Ta to 3 Si and 1 Ta": 1, "Ta to 4 Si and 3 Ta": 1}, "bonds_to_the_slab_Å": {"Ta–Si": "2.43 to 2.96", "Ta–Ta": "2.86 to 3.47"}, "to_the_nearest_other_copy_Å": "2.85 to 3.75", "contacts_of_bonding_length_between_copies": {"Ta–Ta": 2}, "mean_bader_charge_e": 0.51, "work_function_eV": 3.77, "largest_move_of_a_slab_atom_Å": 1.53, "structure_Å": "Ta 0.93 12.16 0.81; C 0.05 12.52 3.11; C -0.26 13.64 2.30; C 0.97 14.26 1.91; C 2.03 13.55 2.53; C 1.47 12.47 3.25; Ta 6.07 12.42 0.94; C 7.35 11.42 2.73; C 6.00 11.07 2.96; C 5.27 12.27 3.20; C 6.18 13.36 3.13; C 7.47 12.83 2.85; Ta 5.23 5.04 0.99; C 7.30 5.18 2.34; C 6.72 3.90 2.55; C 5.48 4.10 3.21; C 5.30 5.50 3.40; C 6.43 6.17 2.86; Ta 10.67 1.94 0.96; C 9.89 1.59 3.26; C 10.03 2.99 3.09; C 11.40 3.28 2.86; C 12.12 2.05 2.89; C 11.19 1.00 3.13; Ta 2.54 4.17 1.26; C 2.26 2.78 3.22; C 2.38 4.10 3.75; C 1.25 4.84 3.32; C 0.44 4.01 2.53; C 1.06 2.73 2.46; Ta 11.91 8.72 1.07; C 12.08 7.76 3.28; C 10.74 7.52 2.83; C 10.10 8.78 2.67; C 11.04 9.80 3.02; C 12.26 9.16 3.41; Ta 2.48 9.08 1.02; C 3.77 8.53 2.98; C 3.09 9.74 3.29; C 1.70 9.45 3.33; C 1.52 8.08 3.01; C 2.80 7.52 2.80"}}, {"copies": 8, "per_nm²": 3.9, "mean_of_all_copies_eV": {"rev-vdW-DF2": 4.51, "r²SCAN+rVV10": 5.05, "optB88-vdW": 4.5, "RPBE": 6.19}, "in_rev-vdW-DF2": {"copies_by_their_bonds": {"Ta to 5 Si and 2 Ta": 4, "Ta to 3 Si and 3 Ta": 2, "Ta to 3 Si and 2 Ta": 2}, "bonds_to_the_slab_Å": {"Ta–Si": "2.46 to 3.12", "Ta–Ta": "2.77 to 3.51"}, "to_the_nearest_other_copy_Å": "3.06 to 3.15", "contacts_of_bonding_length_between_copies": {"Ta–Ta": 2}, "mean_bader_charge_e": 0.44, "work_function_eV": 3.58, "largest_move_of_a_slab_atom_Å": 0.79, "structure_Å": "Ta 8.40 5.42 1.18; C 6.54 4.59 2.50; C 7.01 5.77 3.15; C 8.32 5.51 3.62; C 8.66 4.18 3.27; C 7.56 3.60 2.59; Ta 0.54 12.53 1.18; C -1.32 11.71 2.50; C -0.85 12.88 3.15; C 0.46 12.63 3.62; C 0.80 11.30 3.28; C -0.30 10.72 2.59; Ta 13.73 5.47 1.00; C 14.46 5.58 3.31; C 13.31 4.74 3.29; C 12.19 5.53 2.90; C 12.65 6.86 2.70; C 14.04 6.89 2.93; Ta 5.87 12.58 1.00; C 6.60 12.70 3.31; C 5.45 11.86 3.29; C 4.33 12.65 2.90; C 4.79 13.98 2.70; C 6.18 14.01 2.93; Ta 2.94 8.78 0.98; C 4.68 8.64 2.65; C 4.25 7.31 2.36; C 2.91 7.17 2.80; C 2.49 8.42 3.34; C 3.58 9.32 3.24; Ta 10.81 1.66 0.98; C 12.55 1.52 2.65; C 12.12 0.19 2.35; C 10.78 0.05 2.80; C 10.35 1.30 3.34; C 11.44 2.20 3.24; Ta 1.91 1.49 0.90; C 3.20 1.14 3.02; C 3.75 2.29 2.38; C 2.75 3.30 2.33; C 1.59 2.77 2.94; C 1.86 1.45 3.38; Ta 8.35 8.61 0.90; C 9.64 8.26 3.02; C 10.19 9.40 2.38; C 9.19 10.42 2.33; C 8.03 9.88 2.94; C 8.30 8.57 3.38"}}], "denser_layers": "The search stopped once further copies bound over 3.5 eV more weakly than a lone one on PET-MAD. Beyond 7 in the cell further copies bind over 3.5 eV more weakly than a lone one in rev-vdW-DF2, so those rows are forced packings. A real layer may saturate well before that, or take up more by rebuilding the face further.", "whether_the_methods_agree_on_further_copies": {"margin_eV": 0.05, "on_each_member's_sign": {"agree": 3, "disagree": 0}, "on_each_pair's_order": {"agree": 2, "disagree": 0, "too_close_to_tell": 1}}, "doubts": ["Some of these results are doubtful; see the notes after them."], "notes_on_the_results": {"doubts": ["With 4, 5, 6, 7 in the cell, atoms of the slab move by up to 1.5 Å, which the listed structures don't show. So those energies include a lifting of atoms or a rebuilding of the face, which wasn't searched for itself. They can lie several eV a cell above the lowest, so no further copy's energy is listed between such a row and the next."]}, "run_times": ["a search for a fragment's layers with the learned potential PET-MAD (204 atoms): 6,988 s on 16 vCPUs (AMD EPYC).", "anneals by molecular dynamics, and relaxations with a learned potential, and not DFT, 8 runs (127 to 204 atoms): 114 to 192 s each on one shared H100.", "relaxations with a learned potential, and not DFT, 8 runs (127 to 204 atoms): 2 to 3 s each on one shared H100.", "rev-vdW-DF2 relaxation of a slab in our DFT code, 30 runs (116 to 204 atoms): 112 to 2,135 s each on 16 vCPUs (AMD EPYC, Intel Xeon).", "rev-vdW-DF2 single point on a slab in our DFT code, with a search for lower electronic states, 10 runs (116 to 204 atoms): 71 to 874 s each on 16 vCPUs (AMD EPYC).", "r²SCAN+rVV10 single point on a slab in our DFT code, with a search for lower electronic states, 9 runs (116 to 204 atoms): 202 to 365 s each on 16 vCPUs (AMD EPYC).", "optB88-vdW single point on a slab in our DFT code, with a search for lower electronic states, 9 runs (116 to 204 atoms): 76 to 152 s each on 16 vCPUs (AMD EPYC, Intel Xeon).", "RPBE single point on a slab in our DFT code, with a search for lower electronic states, 9 runs (116 to 204 atoms): 63 to 121 s each on 16 vCPUs (AMD EPYC, Intel Xeon)."]}